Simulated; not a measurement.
{"formula": "LaZrIr2Al", "space_group": "I-4m2", "property": "Bader charges", "method": {"name": "r²SCAN, with Bader's analysis of the density", "program": "our DFT code", "known_error": "In our tests on over 100 crystals, our DFT code's and VASP's mean charges of an element differed by 0.01 e in the median, and by about 0.3 e at most, in perchlorates, where our DFT code's match a calculation with all the electrons."}, "notes": ["A Bader charge is not an oxidation state: in a salt it's usually smaller, and in an alloy it also counts how the atoms share the space.", "Our own script averages the atoms' charges, and gives any maximum of the density on a bond between two like atoms of a non-metal or metalloid to those atoms.", "Electrons between the atoms, as in an electride, count as an atom's unless the density has a maximum there.", "The values leave out spin–orbit coupling."], "values": {"mean_charges_e": {"La": 1.56, "Zr": 1.52, "Ir": -2.37, "Al": 1.65}, "mean_basin_volumes_Å3": {"La": 21.4, "Zr": 14.3, "Ir": 29.9, "Al": 8.4}}, "structure": {"cell": {"a": 4.213, "c": 11.717}, "sites": [["La", "2a", 0, 0, 0], ["Zr", "2c", 0, 0.5, 0.25], ["Ir", "4e", 0, 0, 0.3867], ["Al", "2d", 0, 0.5, 0.75]], "relaxed_in": "r²SCAN", "starting_structure": "a calculated one from the Alexandria database"}, "ground_state": {"method": "r²SCAN", "program": "our DFT code", "energy_above_hull_meV_per_atom": 19, "magnetic_order": "none"}, "run_times": {"this_property": ["Our DFT code, r²SCAN single point with Bader charges (5 atoms, 864 k-points): 19 s on 4 vCPUs (AMD EPYC)."]}}